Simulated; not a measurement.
{"formula": "Na3Si17", "space_group": "Fd-3m", "property": "the elastic constants, and the bulk, shear and Young's moduli, in a hybrid", "method": {"name": "small strains in a hybrid, starting from the crystal as relaxed in r²SCAN0", "program": "dft", "run_in": "r²SCAN0", "in_general": "The crystal is strained slightly along each independent direction, in the hybrid that relaxed it and its own magnetic order. Each cell's atoms are relaxed on a coarse k-mesh, and r²SCAN's change of stress on a fine one corrects for that, except in a magnetic or correlated insulator, or where a strain nearly closes r²SCAN's gap. The moduli are Hill's means at 0 K. The DFT code relaxes the crystal and each strained cell's atoms, and gives the stresses. Our own scripts combine them and fit the constants."}, "structure": {"origin_choice": 2, "cell": {"a": 14.652}, "sites": [["Na", "8a", 0.125, 0.125, 0.125], ["Na", "16d", 0.5, 0.5, 0.5], ["Si", "8b", 0.375, 0.375, 0.375], ["Si", "32e", 0.282, 0.282, 0.282], ["Si", "96g", 0.0672, 0.0672, 0.8712]], "relaxed_in": "r²SCAN0", "starting_structure": "a measured one from the Crystallography Open Database"}, "values": {"bulk_modulus_in_GPa": null, "shear_modulus_in_GPa": null, "Young's_modulus_in_GPa": null}, "notes_on_the_results": {"notes": ["There are no elastic constants in r²SCAN0. The strained cells are first relaxed in r²SCAN, from the hybrid's structure. There a strain of about 2% moves atoms by up to 0.50 Å, too far for the stresses to be taken as linear in it. So in that functional, and at that lattice, the crystal is very soft along that motion, or unstable."]}, "run_times": {"this_calculation": ["r²SCAN relaxation in a fixed cell for the elastic constants, 3 runs (40 atoms, 6×6×6 k-mesh): from 19 s (3 steps) to 3.6 min (13 steps) on 16 vCPUs (AMD EPYC), summing to 6.3 min."]}}